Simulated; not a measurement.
{"title": "First ligand exchange, on Si(100)-(2×1), with one NH₂ and one H on each dimer, and every NH₂ on the same side of the row: Ti(NMe₂)₄ binds at N–H and loses NMe₂ as HNMe₂", "sort": "first ligand exchange", "process": "Steps of this sort occur in a precursor's half-cycle of atomic layer deposition. These molecules and this surface are one of many combinations that were calculated for comparison, and need not be a working process.", "equation": "N–H* + Ti(NMe₂)₄ → N–Ti(NMe₂)₃* + HNMe₂", "notation": "A star marks what is bound to the surface. NMe₂ is dimethylamido.", "surface": "Si(100)-(2×1), with one NH₂ and one H on each dimer, and every NH₂ on the same side of the row", "molecules": ["Ti(NMe₂)₄, tetrakis(dimethylamido)titanium (TDMAT)", "HNMe₂, dimethylamine"], "series": [{"series": "on several surfaces: Ti(NMe₂)₄ binds at X–H and loses NMe₂ as HNMe₂", "what_changes": "the surface", "here": "Si(100)-(2×1), with one NH₂ and one H on each dimer, and every NH₂ on the same side of the row"}, {"series": "on Si(100)-(2×1), with one NH₂ and one H on each dimer, and every NH₂ on the same side of the row: M(NMe₂)₄ binds at N–H and loses NMe₂ as HNMe₂", "what_changes": "the central atom M", "here": "Ti"}, {"series": "on Si(100)-(2×1), with one NH₂ and one H on each dimer, and every NH₂ on the same side of the row: TiL₄ binds at N–H and loses L as HL", "what_changes": "the ligand L", "here": "NMe₂"}], "method": {"slab": "The slab was cut from the bulk crystal, with 7 atomic layers and an H-capped back. The lowest 2 layers and their H are held. The top's arrangement is the lowest in DFT of several that annealing with the learned potential PET-MAD-S proposed. The cell has r²SCAN+rVV10's own lattice constants. For this record DFT relaxed all but the 32 held atoms of the slab's 88 (Si₅₆N₄H₂₈), in a periodic cell of 10.87 by 10.87 Å at 90° (1.18 nm²) that is 30 Å high. Any DFT that went into making the slab beforehand, as for its lattice constants, was done in our DFT code, another plane-wave PAW code.", "dft": "Plane-wave PAW DFT in VASP 6.6.1, with a cutoff of 500 eV, a 2×2 mesh of k-points shifted from Γ by 0.5 and 0.5 of a step, Gaussian smearing of 0.01 eV and a dipole correction. Each gas is one molecule in a box, at the same cutoff. The PAW datasets are VASP's C_GW_new, H_GW, N_GW_new, Si and Ti_sv_GW, whose projectors are applied in real space on slabs. Structures were converged on r²SCAN+rVV10's own forces, to 0.03 eV/Å unless a doubt says otherwise, by our optimiser, in which a learned potential only chooses the next point. Each energy is then a single point from a fresh start, with its total moment held at a whole number. Where a closed shell on a slab had orbitals that polarise easily, or a narrow gap, a start with opposed moments was tried too, and a triplet if that won, if the gap was narrow or, in r²SCAN+rVV10, if one atom had filled and empty levels close together. A molecule with a small gap was tried at other total moments. Other methods began from r²SCAN+rVV10's moments, and on a slab kept an open shell's total. The lowest state is given, and that search can miss a lower one. The values in HSE06-D3(BJ), rev-vdW-DF2 and RPBE are such single points on r²SCAN+rVV10's structures, and not those methods' own minima or saddles. RPBE has no dispersion term, so can put a state that dispersion binds, as it does a large adsorbed molecule, far too high. The values on a finer k-mesh are single points on the same structures. Short launches in RPBE start each run, seed its spins, and print the charges of r²SCAN+rVV10's orbitals, which they then hold still. Their energies and forces, of which VASP can warn, aren't used.", "search": "Paths were searched with the potential PET-MAD (PET-MAD-S 1.6, learned from r²SCAN without spin), with D3(BJ) added. From 4 choices of reacting atoms it relaxed 224 poses with the bonds half made, tried to climb from 32 of them to saddles, and drove the bonds from 20 other starts, and found 50 paths, repeats included. The choices were of these sorts: at an NH₂ bonded to one Si, with that group's own hydrogen; at an NH₂ bonded to one Si, with that group's own hydrogen, from a start that also touches an NH₂ bonded to one Si. A second learned potential made 168 further searches for saddles and relaxed 200 poses of the adsorbed gas. 9 of the lowest paths were then tried in DFT. The record gives one that runs downhill from the gas if there is one, and otherwise the lowest, preferring those without side reactions. Each saddle has a negative curvature in DFT, and was followed down on both sides. A lower path, or another reaction altogether, may exist. Any barrier between the gas and the path's start wasn't searched for in DFT.", "clusters": "A value “on a cluster” is the slab's in HSE06-D3(BJ), plus the named method's less HSE06-D3(BJ)'s on C8H34N6Si3Ti, which is cut from each structure around the reacting atoms, with H on its 6 cut bonds. A gas is its own cluster. Those runs are PySCF's, all-electron and scalar-relativistic (X2C), with density fitting and no counterpoise correction. The functionals are in x2c-TZVPPall with added diffuse functions, and the VV10 and rVV10 terms are evaluated on densities that were converged without them. Whatever the cluster leaves out, such as most of a molecule's binding by dispersion, stays the hybrid's. As a test of the cut, the change from r²SCAN+rVV10 to HSE06-D3(BJ) in the barrier differs by 0.03 eV between cluster and slab, or 6% of that value. In six other cases, ωB97M-V's values on a cluster lay a mean 0.07 eV (6%) from its values on the whole slab in our DFT code, mostly binding more, and 0.19 eV (25%) for one adsorption.", "zero_point_terms": "They are harmonic, from the vibrations of 15 atoms at and around the reacting bonds, with all the others held. Each is for r²SCAN+rVV10's own states, and needn't suit a method whose value is between others. None is given for a value whose free molecule isn't wholly among those atoms. DFT's are from central differences of 0.03 Å, which soften the turning of an X–H, so that a free H₂'s or HF's reads up to about 200i cm⁻¹. "}, "known_errors": ["This sort of step missed our check against measurements. Against 4 measured apparent activation energies, of silanes with silica's OH and of water with Al–CH₃, with zero-point terms added, r²SCAN+rVV10 was off by 0.27 eV on average (31% of their mean size), and too low in 2. On the same structures the error was 0.26 eV (30%) in HSE06-D3(BJ), 0.28 eV (33%) in rev-vdW-DF2, 0.48 eV (56%) in RPBE. Of 5 differences over 0.3 eV between those cases, r²SCAN+rVV10 had the right sign in 3, and was off by 0.45 eV (55%) on average. One reference was measured in supercritical CO₂, and one is our slope through two measured rates. No barrier of a metal precursor, or on a nitride, was checked. As a rough test of energies, one molecule's ligand exchanges in r²SCAN+rVV10 released this share of a whole cycle's measured heat, which includes the film's condensation: 72% for Al₂O₃. These checks, and any counts of repeated searches, are from calculations in our DFT code, another code. On our DFT code's structures for 81 cases, VASP's barriers and energies differed from that code's by a mean 0.016 eV in r²SCAN+rVV10 (1.4% of their mean size), by 0.009 eV or less in HSE06-D3(BJ) and RPBE (under 1%), and by 0.031 eV in rev-vdW-DF2 (3%). In the 38 quickest of 64 cases that were repeated whole, r²SCAN+rVV10's values differed by a median 0.013 eV (1%). But three of those searches ended with another path or site, and had values up to fourfold, or 1.5 eV, apart.", "In 97 random steps of this kind, searched with one potential, a second search with twice the tries found a path more than 0.1 eV lower, or one with no barrier, in 16, where barriers averaged 0.9 eV. Three slower ones hadn't ended, and neither search can find a mechanism that wasn't among its routes.", "In our DFT code, a finer k-mesh moved barriers and reaction energies by under 0.01 eV on average (under 1%), and by 0.17 eV at most.", "Energies are electronic ones, extrapolated to no smearing, with no zero-point, thermal or entropy terms and no spin–orbit coupling. They hold for this slab and coverage, and the slab's size wasn't varied for this case."], "reacting_bonds": {"site_and_mechanism": "at an NH₂ bonded to one Si, with that group's own hydrogen, from a start that also touches an NH₂ bonded to one Si (as the search began, since a pair that it drew together doesn't meet on the path)", "bonds_to_form": ["H84–N91", "Ti89–N83"], "bonds_to_break": ["N83–H84"], "pairs_that_the_search_drew_together": ["Ti89–N86"], "bonds_free_to_break_or_stay": ["Ti89–N91"]}, "outcome": "One saddle was found on the path.", "values": [{"quantity": "barrier", "definition": "The energy of the saddle less that of the adsorbed complex. The path itself starts 0.08 eV above the latter, and no barrier between those two was calculated.", "eV": {"r²SCAN+rVV10": 0.58, "HSE06-D3(BJ)": 0.6, "rev-vdW-DF2": 0.6, "RPBE": 1.25, "ωB97M-V on a cluster": 0.68, "r²SCAN+rVV10 on a finer k-mesh": 0.58}, "agreement": "The slab's 3 methods with dispersion span 0.02 eV, or 3% of r²SCAN+rVV10's value.", "zero_point_term_to_add_eV": {"r²SCAN+rVV10": -0.13}}, {"quantity": "saddle's energy from the gas", "definition": "The energy of the saddle less that of the reactants apart. It's negative where the saddle lies below the gas's level.", "eV": {"r²SCAN+rVV10": -0.14, "HSE06-D3(BJ)": -0.14, "rev-vdW-DF2": -0.06, "RPBE": 1.79, "ωB97M-V on a cluster": -0.05, "r²SCAN+rVV10 on a finer k-mesh": -0.14}, "agreement": "The slab's 3 methods with dispersion agree on the sign, and span 0.08 eV, or 57% of r²SCAN+rVV10's value. RPBE, without dispersion, has the opposite sign to r²SCAN+rVV10."}, {"quantity": "reverse barrier", "definition": "The energy of the saddle less that of the path's end.", "eV": {"r²SCAN+rVV10": 0.52, "HSE06-D3(BJ)": 0.52, "rev-vdW-DF2": 0.48, "RPBE": 0.42, "ωB97M-V on a cluster": 0.66, "r²SCAN+rVV10 on a finer k-mesh": 0.52}, "agreement": "The slab's 3 methods with dispersion span 0.04 eV, or 8% of r²SCAN+rVV10's value.", "zero_point_term_to_add_eV": {"r²SCAN+rVV10": -0.15}}, {"quantity": "largest rise", "definition": "Each method's own largest rise from one state to a later one, between the reactants and the products, among the states that it calculated. In r²SCAN+rVV10 it's from the adsorbed complex to the saddle.", "eV": {"r²SCAN+rVV10": 0.58, "HSE06-D3(BJ)": 0.6, "rev-vdW-DF2": 0.6, "RPBE": 1.79, "ωB97M-V on a cluster": 0.68, "r²SCAN+rVV10 on a finer k-mesh": 0.58}, "agreement": "The slab's 3 methods with dispersion span 0.02 eV, or 3% of r²SCAN+rVV10's value.", "zero_point_term_to_add_eV": {"r²SCAN+rVV10": -0.13}}, {"quantity": "adsorption energy", "definition": "The energy of the adsorbed complex less that of the reactants apart. It's negative where the gas binds, before it reacts. Only places near the reacting sites were searched.", "eV": {"r²SCAN+rVV10": -0.73, "HSE06-D3(BJ)": -0.75, "rev-vdW-DF2": -0.66, "RPBE": 0.54, "ωB97M-V on a cluster": -0.73, "r²SCAN+rVV10 on a finer k-mesh": -0.73}, "agreement": "The slab's 3 methods with dispersion agree on the sign, and span 0.09 eV, or 12% of r²SCAN+rVV10's value. RPBE, without dispersion, has the opposite sign to r²SCAN+rVV10."}, {"quantity": "reaction energy", "definition": "The energy of the products apart less that of the reactants apart. It's negative where the step releases energy. The surface after was relaxed from this path's end, and may not be in its lowest form.", "eV": {"r²SCAN+rVV10": -0.55, "HSE06-D3(BJ)": -0.67, "rev-vdW-DF2": -0.5, "RPBE": 0.25, "ωB97M-V on a cluster": -0.65, "r²SCAN+rVV10 on a finer k-mesh": -0.55}, "agreement": "The slab's 3 methods with dispersion agree on the sign, and span 0.17 eV, or 31% of r²SCAN+rVV10's value. RPBE, without dispersion, has the opposite sign to r²SCAN+rVV10."}, {"quantity": "reaction energy before anything leaves", "definition": "The energy of the path's end less that of the reactants apart.", "eV": {"r²SCAN+rVV10": -0.67, "HSE06-D3(BJ)": -0.66, "rev-vdW-DF2": -0.54, "RPBE": 1.38, "ωB97M-V on a cluster": -0.71, "r²SCAN+rVV10 on a finer k-mesh": -0.67}, "agreement": "The slab's 3 methods with dispersion agree on the sign, and span 0.13 eV, or 19% of r²SCAN+rVV10's value. RPBE, without dispersion, has the opposite sign to r²SCAN+rVV10."}, {"quantity": "desorption energy of what leaves", "definition": "The energy of the products apart less that of the path's end. It includes the surface's relaxation afterwards, and no barrier to it was searched for.", "eV": {"r²SCAN+rVV10": 0.12, "HSE06-D3(BJ)": -0.01, "rev-vdW-DF2": 0.04, "RPBE": -1.13, "ωB97M-V on a cluster": 0.06, "r²SCAN+rVV10 on a finer k-mesh": 0.12}, "agreement": "The slab's 3 methods with dispersion lie on both sides of zero, and span 0.13 eV, or 108% of r²SCAN+rVV10's value. RPBE, without dispersion, has the opposite sign to r²SCAN+rVV10."}], "rate_constants": {"about": "log₁₀ of rates in s⁻¹ over one saddle at one site, by harmonic transition-state theory. Each takes its method's energies, and r²SCAN+rVV10's quantum vibrations of the atoms that the zero-point terms cover, with those under 50 cm⁻¹ raised to that. The spread is that of the methods with dispersion. It isn't the whole error, since tunnelling, other paths, anharmonic motion and the other atoms' entropy are left out. None is given where a barrier is too low for the theory, or from a molecule that the method binds by under 3kT. They haven't been checked against measurements, and aren't rates of growth or etching.", "tables": [{"of": "From the adsorbed complex over the saddle. The molecule can desorb instead, so this doesn't rank gases by how readily they react.", "rates": [{"celsius": 100, "log10_per_second": {"r²SCAN+rVV10": 6.6, "HSE06-D3(BJ)": 6.3, "rev-vdW-DF2": 6.3, "RPBE": null, "ωB97M-V on a cluster": 5.3}, "spread_in_decades": 1.3}, {"celsius": 200, "log10_per_second": {"r²SCAN+rVV10": 7.9, "HSE06-D3(BJ)": 7.7, "rev-vdW-DF2": 7.7, "RPBE": null, "ωB97M-V on a cluster": 6.9}, "spread_in_decades": 1.0}, {"celsius": 300, "log10_per_second": {"r²SCAN+rVV10": 8.8, "HSE06-D3(BJ)": 8.6, "rev-vdW-DF2": 8.6, "RPBE": null, "ωB97M-V on a cluster": 8.0}, "spread_in_decades": 0.8}, {"celsius": 400, "log10_per_second": {"r²SCAN+rVV10": 9.4, "HSE06-D3(BJ)": 9.3, "rev-vdW-DF2": 9.3, "RPBE": null, "ωB97M-V on a cluster": 8.7}, "spread_in_decades": 0.7}]}, {"of": "Backwards from the path's end over the saddle. The molecule can desorb instead, so this doesn't rank gases by how readily they react.", "rates": [{"celsius": 100, "log10_per_second": {"r²SCAN+rVV10": 7.8, "HSE06-D3(BJ)": null, "rev-vdW-DF2": null, "RPBE": null, "ωB97M-V on a cluster": null}}]}]}, "notes": ["A separate search over sites and conformers found no product of this equation alone that lies more than 0.05 eV below this path's.", "HSE06-D3(BJ)'s exact exchange is on VASP's coarser grid (PRECFOCK = Fast). "], "states": {"about": "All of these are r²SCAN+rVV10's, unless a key names another method. An atom's number is its place in the cell, and a bonded neighbour is any atom within about 1.3 times the sum of the covalent radii, which at a saddle can be a mere contact. Energies count from the surface before the step, with any arriving gas far away. An imaginary wavenumber is from DFT's curvature along a direction that the optimiser's model gave, so its size is roughly a lower limit. Stiff vibrations are the harmonic ones above 1300 cm⁻¹, of the atoms around the reacting bonds alone. A slab's gap and edges are those of the whole thin slab at its k-points, surface states and underside included, so they aren't the material's own. Those points omit Γ, so they can overstate even the slab's gap, and serve only to compare states. Where a molecule has no bound empty level, its LUMO is a state of its box. The dipole is the whole cell's, and is positive where its positive end is on top. Bader's charges are left out where their basins were doubtful, and on a slab with covalent bonds between like atoms, where their signs can mislead. Hirshfeld's are on another scale, and are usually several times smaller. ", "in_order": [{"state": "the surface before the step", "is": "a minimum", "lengths_Å": {"N83–H84": 1.01}, "stiff_vibrations_per_cm": [1566, 1567, 3479, 3481, 3567, 3567], "bonded_neighbours_Å": {"N83": "H85 1.01, H84 1.01, Si55 1.74", "H84": "N83 1.01", "N86": "H88 1.01, H87 1.01, Si56 1.74"}, "hirshfeld_charges_e": {"N83": -0.3, "H84": 0.11, "N86": -0.3}, "gap_eV": {"r²SCAN+rVV10": 1.52, "HSE06-D3(BJ)": 1.96}, "band_edges_from_the_vacuum_eV": {"r²SCAN+rVV10": {"highest_filled": -4.53, "lowest_empty": -3.01}, "HSE06-D3(BJ)": {"highest_filled": -4.82, "lowest_empty": -2.85}}, "dipole_e_Å": 0.43}, {"state": "the arriving gas", "is": "a molecule of TiC₈H₂₄N₄", "lengths_Å": {"Ti89–N91": 1.91}, "bonded_neighbours_Å": {"Ti89": "N118 1.91, N91 1.91, N100 1.91, N109 1.91", "N91": "C92 1.44, C90 1.45, Ti89 1.91"}, "hirshfeld_charges_e": {"N91": -0.27}, "homo_lumo_gap_eV": {"r²SCAN+rVV10": 3.45, "HSE06-D3(BJ)": 4.54}}, {"state": "the adsorbed complex", "is": "a minimum off the path, the lowest that was found with the gas whole, which may lie at another site", "energy_eV": -0.73, "lengths_Å": {"Ti89–N91": 1.92, "N100–H87": 2.22, "Ti89–H87": 2.89}, "stiff_vibrations_per_cm": [1560, 1569, 3386, 3440, 3534, 3545], "bonded_neighbours_Å": {"H87": "N86 1.02", "Ti89": "N118 1.91, N100 1.91, N91 1.92, N109 1.92", "N91": "C92 1.44, C90 1.45, Ti89 1.92", "N100": "C99 1.44, C101 1.45, Ti89 1.91"}, "hirshfeld_charges_e": {"H87": 0.07, "N91": -0.27, "N100": -0.26}, "gap_eV": {"r²SCAN+rVV10": 1.53, "HSE06-D3(BJ)": 1.98}, "dipole_e_Å": 0.7}, {"state": "the path's start", "is": "a minimum", "energy_eV": -0.65, "lengths_Å": {"H84–N91": 2.07, "Ti89–N83": 3.4, "N83–H84": 1.02, "Ti89–N86": 5.71, "Ti89–N91": 1.93}}, {"state": "the saddle", "is": "a saddle", "energy_eV": -0.14, "lengths_Å": {"H84–N91": 1.31, "Ti89–N83": 2.34, "N83–H84": 1.29, "Ti89–N86": 5.03, "Ti89–N91": 2.11}, "angles_deg": {"N83–H84–N91": 154, "Ti89–N91–H84": 72, "H84–N83–Ti89": 64, "N91–Ti89–N83": 69}, "imaginary_wavenumber_per_cm": 1219, "stiff_vibrations_per_cm": [1532, 1552, 1651, 3461, 3484, 3575], "bonded_neighbours_Å": {"N83": "H85 1.02, H84 1.29, Si55 1.74, Ti89 2.34", "H84": "N83 1.29, N91 1.31, Ti89 2.11", "N86": "H87 1.01, H88 1.01, Si56 1.75", "Ti89": "N109 1.92, N118 1.92, N100 1.93, N91 2.11, N83 2.34, H84 2.11", "N91": "H84 1.31, C90 1.45, C92 1.45, Ti89 2.11"}, "hirshfeld_charges_e": {"N83": -0.35, "H84": 0.04, "N86": -0.3, "N91": -0.2}, "gap_eV": {"r²SCAN+rVV10": 1.55, "HSE06-D3(BJ)": 2.0}, "dipole_e_Å": 0.72}, {"state": "the path's end", "is": "a minimum", "energy_eV": -0.67, "lengths_Å": {"H84–N91": 1.02, "Ti89–N83": 2.09, "N83–H84": 2.1, "Ti89–N86": 4.72, "Ti89–N91": 2.28}, "stiff_vibrations_per_cm": [1504, 1556, 3363, 3466, 3468, 3553], "bonded_neighbours_Å": {"N83": "H85 1.02, Si55 1.73, Ti89 2.09", "H84": "N91 1.02", "N86": "H88 1.01, H87 1.02, Si56 1.75", "Ti89": "N109 1.92, N118 1.93, N100 1.98, N83 2.09, N91 2.28", "N91": "H84 1.02, C90 1.47, C92 1.47, Ti89 2.28"}, "hirshfeld_charges_e": {"N83": -0.42, "H84": 0.07, "N86": -0.3, "N91": -0.14}, "gap_eV": {"r²SCAN+rVV10": 1.54, "HSE06-D3(BJ)": 1.98}, "dipole_e_Å": 0.69}, {"state": "the surface after the step", "is": "a minimum", "lengths_Å": {"Ti89–N83": 1.96, "Ti89–N86": 4.86}, "stiff_vibrations_per_cm": [1563, 3432, 3479, 3566], "bonded_neighbours_Å": {"N83": "H85 1.02, Si55 1.73, Ti89 1.96", "N86": "H87 1.01, H88 1.01, Si56 1.75", "Ti89": "N100 1.89, N109 1.90, N118 1.91, N83 1.96"}, "hirshfeld_charges_e": {"N83": -0.44, "N86": -0.3}, "gap_eV": {"r²SCAN+rVV10": 1.53, "HSE06-D3(BJ)": 1.97}, "band_edges_from_the_vacuum_eV": {"r²SCAN+rVV10": {"highest_filled": -4.06, "lowest_empty": -2.54}, "HSE06-D3(BJ)": {"highest_filled": -4.37, "lowest_empty": -2.4}}, "dipole_e_Å": 0.76}, {"state": "the leaving gas", "is": "a molecule of C₂H₇N", "lengths_Å": {"H84–N91": 1.01}, "stiff_vibrations_per_cm": [1473, 3491], "bonded_neighbours_Å": {"H84": "N91 1.01", "N91": "H84 1.01, C90 1.45, C92 1.45"}, "hirshfeld_charges_e": {"H84": 0.1, "N91": -0.17}, "homo_lumo_gap_eV": {"r²SCAN+rVV10": 5.13, "HSE06-D3(BJ)": 5.61}}]}, "structures": {"about": "Positions in Å of the reacting groups and the atoms that hold them, with the vacuum along +z. The slab is periodic in its plane, so two bonded atoms may be printed a cell apart. The minima and saddles are r²SCAN+rVV10's.", "the path's start": "Si55 8.69 -0.47 14.95; Si56 11.39 2.23 14.95; N83 8.36 0.12 16.55; H84 8.42 -0.50 17.36; H85 8.72 1.03 16.79; N86 11.12 2.72 16.61; H87 10.94 2.00 17.30; H88 10.53 3.52 16.77; Ti89 7.29 -0.08 19.77; C90 10.01 -1.17 19.32; N91 8.58 -1.40 19.21; C92 8.28 -2.77 18.83; H93 10.47 -1.85 20.06; H94 10.52 -1.35 18.36; H95 10.21 -0.14 19.63; H96 8.66 -3.01 17.82; H97 7.20 -2.95 18.84; H98 8.74 -3.49 19.53; C99 6.37 0.47 22.40; N100 7.19 -0.45 21.64; C101 7.86 -1.42 22.46; H102 6.96 1.02 23.15; H103 5.90 1.21 21.74; H104 5.56 -0.06 22.93; H105 8.47 -2.08 21.84; H106 7.14 -2.04 23.02; H107 8.51 -0.94 23.21; C108 8.96 2.22 20.53; N109 7.98 1.71 19.58; C110 7.60 2.73 18.63; H111 9.21 1.46 21.27; H112 8.57 3.11 21.06; H113 9.89 2.53 20.02; H114 6.84 2.37 17.94; H115 7.18 3.62 19.14; H116 8.46 3.09 18.04; C117 4.43 -1.05 19.73; N118 5.55 -0.42 19.05; C119 5.11 0.27 17.84; H120 4.77 -1.54 20.64; H121 3.66 -0.31 20.00; H122 3.95 -1.80 19.08; H123 5.97 0.61 17.25; H124 4.54 -0.41 17.19; H125 4.47 1.13 18.07", "the saddle": "Si55 8.71 -0.50 15.04; Si56 11.39 2.23 14.94; N83 8.57 -0.03 16.71; H84 9.09 -0.92 17.49; H85 9.02 0.87 16.82; N86 11.15 2.72 16.61; H87 11.01 2.00 17.31; H88 10.51 3.49 16.78; Ti89 7.70 -0.15 18.88; C90 10.36 -1.64 19.27; N91 9.10 -1.69 18.55; C92 8.70 -3.04 18.19; H93 10.30 -2.10 20.27; H94 11.16 -2.16 18.71; H95 10.68 -0.60 19.41; H96 9.52 -3.58 17.69; H97 7.85 -3.01 17.51; H98 8.41 -3.64 19.06; C99 6.95 0.39 21.68; N100 7.52 -0.57 20.75; C101 7.68 -1.85 21.41; H102 7.61 0.54 22.55; H103 6.79 1.35 21.19; H104 5.98 0.04 22.07; H105 8.09 -2.59 20.73; H106 6.73 -2.23 21.80; H107 8.37 -1.77 22.27; C108 9.21 2.13 20.04; N109 8.21 1.69 19.09; C110 7.65 2.78 18.34; H111 9.59 1.30 20.62; H112 8.79 2.87 20.74; H113 10.06 2.63 19.53; H114 6.91 2.43 17.61; H115 7.14 3.51 19.00; H116 8.42 3.34 17.78; C117 4.79 -0.90 19.18; N118 5.88 -0.44 18.33; C119 5.36 0.25 17.17; H120 5.17 -1.50 20.01; H121 4.22 -0.05 19.59; H122 4.08 -1.51 18.60; H123 6.16 0.63 16.54; H124 4.74 -0.43 16.56; H125 4.72 1.09 17.46", "the path's end": "Si55 8.71 -0.48 15.06; Si56 11.37 2.24 14.94; N83 8.51 0.10 16.68; H84 9.64 -1.47 17.50; H85 8.69 1.10 16.65; N86 11.06 2.75 16.58; H87 10.67 2.05 17.21; H88 10.54 3.61 16.69; Ti89 7.95 -0.11 18.68; C90 10.59 -1.92 19.22; N91 9.37 -1.87 18.40; C92 8.83 -3.20 18.11; H93 10.38 -2.30 20.21; H94 11.35 -2.57 18.75; H95 11.01 -0.92 19.31; H96 9.59 -3.85 17.67; H97 8.00 -3.11 17.41; H98 8.45 -3.68 19.02; C99 7.31 0.31 21.52; N100 7.88 -0.65 20.58; C101 8.03 -1.90 21.28; H102 7.99 0.49 22.37; H103 7.10 1.27 21.03; H104 6.36 -0.06 21.94; H105 8.39 -2.69 20.63; H106 7.07 -2.23 21.71; H107 8.74 -1.81 22.13; C108 9.40 2.18 19.91; N109 8.36 1.74 19.00; C110 7.69 2.85 18.37; H111 9.86 1.33 20.41; H112 8.99 2.85 20.69; H113 10.19 2.75 19.38; H114 6.89 2.50 17.71; H115 7.24 3.53 19.12; H116 8.37 3.46 17.76; C117 5.08 -0.86 19.27; N118 6.07 -0.39 18.32; C119 5.39 0.28 17.22; H120 5.55 -1.46 20.06; H121 4.54 -0.03 19.75; H122 4.32 -1.48 18.76; H123 6.11 0.66 16.49; H124 4.71 -0.41 16.71; H125 4.78 1.13 17.59"}, "run_times": ["search for the step's paths with the learned potential PET-MAD and D3(BJ) (125 atoms): 6,210 s on 16 vCPUs (AMD EPYC).", "first guesses at the step's saddles with the learned potential PET-MAD and D3(BJ) (125 atoms): 433 s on 16 vCPUs (Intel Xeon).", "searches for saddles and their ends with a learned potential, and not DFT, 3 runs (125 atoms): 26 to 131 s each on one shared H100.", "relaxations with a learned potential, and not DFT, 2 runs (115 to 125 atoms): 31 to 38 s each on one shared H100.", "checks of the proposed structures with the learned potential PET-MAD and D3(BJ), 2 runs (125 atoms): 68 to 312 s each on 8 vCPUs (AMD EPYC).", "search for the lowest product with the learned potential PET-MAD and D3(BJ) (125 atoms): 594 s on 16 vCPUs (AMD EPYC).", "single points of a molecule or a capped cluster in HSE06-D3(BJ), ωB97M-V, r²SCAN+rVV10, in a triple-zeta basis, in PySCF, 2 runs (10 to 15 atoms): 28 to 62 s each on 8 vCPUs (AMD EPYC).", "single points of a molecule or a capped cluster in HSE06-D3(BJ), ωB97M-V, r²SCAN+rVV10, in a triple-zeta basis, in PySCF, 2 runs (37 to 42 atoms): 572 to 849 s each on 16 vCPUs (Intel Xeon).", "single points of a molecule or a capped cluster in HSE06-D3(BJ), ωB97M-V, r²SCAN+rVV10, in a triple-zeta basis, in PySCF, 3 runs (52 atoms): 558 to 618 s each on 32 vCPUs (AMD EPYC, Intel Xeon)."]}